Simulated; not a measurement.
{"formula": "TaNb6Mo2", "space_group": "C2/m", "property": "optical response and colour of a metal", "method": {"name": "r²SCAN", "program": "dft", "known_error": "In our tests on 21 metals, its reflectance near 633 nm missed the measured one by 4 percentage points in the median, but by 19 to 28 in copper, TiN and AuAl₂, and in an earlier test by 38 in VN."}, "notes": ["The spectrum is that of independent particles, without local fields or spin–orbit coupling. The free electrons' damping isn't calculated, but taken as 0.1 eV. The transitions between bands are smeared by 0.1 eV, and their lifetimes, which would smooth peaks and dips, are left out.", "A reflectance is a flat surface's at normal incidence, and the colour is that of its mirror reflection in daylight. They and ε are means over polarisations. The film is free-standing and has that mean ε, and the sunlight is AM1.5G. The sphere is far smaller than the wavelength, and a value for a range is a mean over photon energy.", "The lowest plasmon is taken as the first energy at which ε₁ rises through zero with an ε₂ under 2, or under 5 if that zero is sharp. The strongest peak of energy loss can lie far higher. Over 8 eV ε₁ often grazes zero, so the plasmon can be many eV wide, and another zero could have counted. Its energy hasn't been tested against measurement."], "structure": {"cell": {"a": 10.423, "b": 3.248, "c": 9.856, "beta": 110.05}, "sites": [["Ta", "2a", 0, 0, 0], ["Nb", "4i", 0.0046, 0, 0.3287], ["Nb", "4i", 0.3264, 0, 0.1135], ["Nb", "4i", 0.3309, 0, 0.4383], ["Mo", "4i", 0.3353, 0, 0.7781]], "relaxed_in": "r²SCAN", "starting_structure": "a calculated one from the Alexandria database"}, "values": {"unscreened_plasma_energy_of_free_electrons_eV": 6.3, "least_unscreened_plasma_energy_over_polarisations_eV": 5.65, "polarisation_of_plasmon_and_onset": "in the direction in which the crystal conducts best", "lowest_plasmon_eV": 10.71, "interband_onset_eV": null, "reflectance_percent": {"450 nm": 58, "550 nm": 57, "633 nm": 58, "650 nm": 59}, "permittivity_at_633_nm": {"ε1": -2.9, "ε2": 23}, "interband_ε2": {"0.5 eV": 96, "0.75 eV": 57, "1 eV": 38, "1.25 eV": 25, "1.5 eV": 22, "2 eV": 23, "3 eV": 20, "5 eV": 20}, "plasmonic_quality_−ε1/ε2_at_633_nm": 0.12, "colour_CIELAB": {"L*": 80, "a*": 1, "b*": 0, "C*": 1}, "sunlight_absorbed_by_an_opaque_piece_percent": 32, "daylight_through_a_10_nm_film_percent": 18, "width_of_hyperbolic_range_eV": 0.0, "absorption_of_a_small_sphere_in_water_um2_per_um3": {"400 to 700 nm": 12, "700 to 1350 nm": 4.1}, "mean_interband_ε2_from_800_to_2500_nm": 43}, "ground_state": {"method": "r²SCAN", "program": "dft", "energy_above_hull_meV_per_atom": 5, "magnetic_order": "none"}, "notes_on_the_results": {"notes": ["The free electrons' plasma energy is 6.30 eV (7.3 along b, 5.8 at 34° from c and 5.6 at 14° from a). The plasmon is given for light polarised in the direction in which the crystal conducts best. With the transitions between bands, the lowest plasmon lies at 10.71 eV, where that polarisation's ε₁ rises through zero and ε₂, with the free electrons' part, is 1.1.", "Up to 8 eV, the mean ε₂ of the transitions between bands has a local peak of 22 at 4.8 eV. For light polarised in the direction in which the crystal conducts best, the ε₂ of the transitions between bands is already over 1 at 0.3 eV, the lowest energy that is looked at, so no onset is given. A clear window, in which it stays under 1 just above the plasmon, is looked for only where the plasmon lies under 5 eV.", "The absorption of a small sphere of it in water has no strong, clear peak between 0.5 and 5 eV, but rises to 25 μm² per μm³ by 5 eV. The sphere's plasmon needs ε₁ near −3.5 and a small ε₂.", "From 3.77 eV to 4.50 eV, ε₁ is negative for one polarisation and positive for another, and that is the widest of several such stretches. But to count as hyperbolic it has to be larger in size than ε₂ in both, and no such range is 0.05 eV wide. Within that stretch it comes nearest at 4.28 eV, where ε is −1.4 + 17i along b and 0.77 + 18i nearly perpendicular to the ab plane."]}, "run_times": {"this_property": ["r²SCAN single point with independent-particle optics (9 atoms, 432 k-points, 155 bands, k·p interpolation between the k-points): 70 s on 16 vCPUs (AMD EPYC)."]}}